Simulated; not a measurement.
{"series": "Selective deposition: a molecule's loss from a layer of SiMe₃(NMe₂) [(dimethylamino)trimethylsilane] on amorphous HfO₂ with 6.7 OH per nm², by each co-reactant", "what_changes": "the co-reactant", "about": "These values are gathered from the members' own records, and the series may have further members that aren't given here. A pair of members is compared in the methods that have both. The methods disagree on it if two put it in opposite orders, each by more than any stated margin, and it's otherwise too close to tell if one is within that margin. Signs are counted likewise. A percentage is null where the mean size is within the margin. Agreement between methods doesn't show that they're right.", "quantities": [{"quantity": "the energy of the fastest reaction's top, from the reactants, in eV", "methods_and_checks": ["Each member is the first loss from one small, full layer, of a molecule from its better-held half (or of the nearest pairs, for a disulfide). A molecule's going back as it came is left out of the losses by heat. Which sorts were searched depends on what lies near those molecules, such as a proton of the face's, so a difference between members may be their packings' doing. A lower path, or another reaction altogether, may exist. Plane-wave PAW DFT on slabs in the DFT code. Learned potentials proposed the structures, r²SCAN+rVV10 converged them, and any other method is a single point on those. Energies have no zero-point terms. The fastest of the searched reactions is taken for each member, by transition-state theory at 250 °C and 10 Pa, so its sort can change along the series. No rate can exceed the gas's collisions with a site. A star marks what is bound to the surface, and an amorphous face is one small patch, whose sites may not be typical. A product can fall back until its by-product leaves, or until a further step uses it up, which is assumed to take a second. An H atom that splits off an arriving molecule on a metal is assumed not to return. This method's transition states missed our check against measurements: r²SCAN+rVV10 put 18 of 19, mostly of small molecules on silicon and metals, lower against the gas than experiments do, and was off by 0.38 eV on average (76% of their mean size, or 3.7 decades in a rate at 250 °C), and rev-vdW-DF2 by 0.30 eV (59%). A second check judged r²SCAN+rVV10's mean errors by pass marks that we fixed beforehand. Its measurements are mostly of small molecules, and its desorptions mostly of weakly bound ones, near 200 K. The 55 free-energy barriers to desorption from metals were 22% off, mostly too high, which passes, but is no better than guessing one value for all (rev-vdW-DF2 was 30% off, mostly too low, and misses). Without Au and Ag r²SCAN+rVV10's error is 32%, which would miss. The 31 on bare oxides and graphite were 18% off, which passes (rev-vdW-DF2 was 29% off, and misses). The 20 prefactors of desorption were 1.5 decades off, mostly too high, which only just passes, but is no better than guessing one value for all. The 16 free-energy barriers to a first reaction on metals were 26% off, mostly too low, which misses (rev-vdW-DF2 was 26% off, mostly too low, and misses). The 14 free-energy barriers to a layer's decomposition on metals were 51% off, mostly too high, which misses, and is no better than guessing one value for all (rev-vdW-DF2 was 50% off, and misses). The worst was four times too high, in a perfect layer that left its fragments no free site, and 3 more layers gave no value. The 10 chances that a precursor reacts at a collision were 4.2 decades off, too high in 8, which misses, and is no better than guessing one value for all (rev-vdW-DF2 was 4.0 decades off, too high in 8, and misses). About half of those references are our estimates from the dose that saturates a face, whereas the calculation is for its best site. The 12 chances that H₂ or CH₄ reacts at a collision with a metal were 1.6 decades off, too high in 12, which passes (rev-vdW-DF2 was 1.0 decades off, too high in 10, and passes). The 43 full layers' densities were 27% off, which misses. On metals the outcome was right for 42 of 43 molecules that react on heating, and 18 of 27 that leave whole, which misses. Another 5 of its slowest cases hadn't ended. No rate was checked for a precursor of Mo, Ru or Hf, on a native oxide, or for any precursor on a layer. These are calculated steps on ideal slabs, and no forecast of whether or where a film grows, even where the methods agree. A rule that we built on such steps called 22 of 50 published cases of selective deposition rightly (44%), where always saying “no selectivity” gets 25."], "members": [{"member": "H₂ [hydrogen]", "note": "C₃H₉OSi* + H₂ → C₃H₁₀OSi + H*. In r²SCAN+rVV10 its products lie 0.49 eV above that top, which can matter more to its rate.", "r²SCAN+rVV10": 1.52, "rev-vdW-DF2": 1.53, "optB88-vdW": 1.58, "HSE06-D3(BJ)": 1.52, "ωB97M-V": 1.61}, {"member": "H₂O [water]", "note": "C₃H₉OSi* + H₂O → C₃H₁₀OSi + OH*. In r²SCAN+rVV10 its products lie 0.40 eV above that top, which can matter more to its rate. ", "r²SCAN+rVV10": 0.07, "rev-vdW-DF2": 0.14, "optB88-vdW": 0.12, "HSE06-D3(BJ)": 0.21, "ωB97M-V": 0.15}], "agreement": {"margin": 0.03, "all methods": {"on_each_member's_sign": {"agree": 2, "disagree": 0}, "on_each_pair's_order": {"agree": 1, "disagree": 0}}, "rev-vdW-DF2 against r²SCAN+rVV10": {"on_each_member's_sign": {"agree": 2, "disagree": 0}, "on_each_pair's_order": {"agree": 1, "disagree": 0}, "mean_difference": 0.04, "mean_absolute_difference_as_percent_of_the_mean_size": 5.0, "mean_absolute_difference_in_changes_between_members_as_percent_of_their_mean_size": 4.1}, "optB88-vdW against r²SCAN+rVV10": {"on_each_member's_sign": {"agree": 2, "disagree": 0}, "on_each_pair's_order": {"agree": 1, "disagree": 0}, "mean_difference": 0.055, "mean_absolute_difference_as_percent_of_the_mean_size": 6.9, "mean_absolute_difference_in_changes_between_members_as_percent_of_their_mean_size": 0.7}, "HSE06-D3(BJ) against r²SCAN+rVV10": {"on_each_member's_sign": {"agree": 2, "disagree": 0}, "on_each_pair's_order": {"agree": 1, "disagree": 0}, "mean_difference": 0.07, "mean_absolute_difference_as_percent_of_the_mean_size": 8.8, "mean_absolute_difference_in_changes_between_members_as_percent_of_their_mean_size": 9.7}, "ωB97M-V against r²SCAN+rVV10": {"on_each_member's_sign": {"agree": 2, "disagree": 0}, "on_each_pair's_order": {"agree": 1, "disagree": 0}, "mean_difference": 0.085, "mean_absolute_difference_as_percent_of_the_mean_size": 10.7, "mean_absolute_difference_in_changes_between_members_as_percent_of_their_mean_size": 0.7}}}, {"quantity": "the fastest reaction's barrier from the bound molecule, in eV", "methods_and_checks": ["Each member is the first loss from one small, full layer, of a molecule from its better-held half (or of the nearest pairs, for a disulfide). A molecule's going back as it came is left out of the losses by heat. Which sorts were searched depends on what lies near those molecules, such as a proton of the face's, so a difference between members may be their packings' doing. A lower path, or another reaction altogether, may exist. Plane-wave PAW DFT on slabs in the DFT code. Learned potentials proposed the structures, r²SCAN+rVV10 converged them, and any other method is a single point on those. Energies have no zero-point terms. The fastest of the searched reactions is taken for each member, by transition-state theory at 250 °C and 10 Pa, so its sort can change along the series. No rate can exceed the gas's collisions with a site. A star marks what is bound to the surface, and an amorphous face is one small patch, whose sites may not be typical. A product can fall back until its by-product leaves, or until a further step uses it up, which is assumed to take a second. An H atom that splits off an arriving molecule on a metal is assumed not to return. This method's transition states missed our check against measurements: r²SCAN+rVV10 put 18 of 19, mostly of small molecules on silicon and metals, lower against the gas than experiments do, and was off by 0.38 eV on average (76% of their mean size, or 3.7 decades in a rate at 250 °C), and rev-vdW-DF2 by 0.30 eV (59%). A second check judged r²SCAN+rVV10's mean errors by pass marks that we fixed beforehand. Its measurements are mostly of small molecules, and its desorptions mostly of weakly bound ones, near 200 K. The 55 free-energy barriers to desorption from metals were 22% off, mostly too high, which passes, but is no better than guessing one value for all (rev-vdW-DF2 was 30% off, mostly too low, and misses). Without Au and Ag r²SCAN+rVV10's error is 32%, which would miss. The 31 on bare oxides and graphite were 18% off, which passes (rev-vdW-DF2 was 29% off, and misses). The 20 prefactors of desorption were 1.5 decades off, mostly too high, which only just passes, but is no better than guessing one value for all. The 16 free-energy barriers to a first reaction on metals were 26% off, mostly too low, which misses (rev-vdW-DF2 was 26% off, mostly too low, and misses). The 14 free-energy barriers to a layer's decomposition on metals were 51% off, mostly too high, which misses, and is no better than guessing one value for all (rev-vdW-DF2 was 50% off, and misses). The worst was four times too high, in a perfect layer that left its fragments no free site, and 3 more layers gave no value. The 10 chances that a precursor reacts at a collision were 4.2 decades off, too high in 8, which misses, and is no better than guessing one value for all (rev-vdW-DF2 was 4.0 decades off, too high in 8, and misses). About half of those references are our estimates from the dose that saturates a face, whereas the calculation is for its best site. The 12 chances that H₂ or CH₄ reacts at a collision with a metal were 1.6 decades off, too high in 12, which passes (rev-vdW-DF2 was 1.0 decades off, too high in 10, and passes). The 43 full layers' densities were 27% off, which misses. On metals the outcome was right for 42 of 43 molecules that react on heating, and 18 of 27 that leave whole, which misses. Another 5 of its slowest cases hadn't ended. No rate was checked for a precursor of Mo, Ru or Hf, on a native oxide, or for any precursor on a layer. These are calculated steps on ideal slabs, and no forecast of whether or where a film grows, even where the methods agree. A rule that we built on such steps called 22 of 50 published cases of selective deposition rightly (44%), where always saying “no selectivity” gets 25."], "members": [{"member": "H₂ [hydrogen]", "note": "C₃H₉OSi* + H₂ → C₃H₁₀OSi + H*. In r²SCAN+rVV10 its products lie 0.49 eV above that top, which can matter more to its rate.", "r²SCAN+rVV10": 1.65, "rev-vdW-DF2": 1.66, "optB88-vdW": 1.75, "HSE06-D3(BJ)": 1.67, "ωB97M-V": 1.76}, {"member": "H₂O [water]", "note": "C₃H₉OSi* + H₂O → C₃H₁₀OSi + OH*. In r²SCAN+rVV10 its products lie 0.40 eV above that top, which can matter more to its rate. ", "r²SCAN+rVV10": 1.08, "rev-vdW-DF2": 0.99, "optB88-vdW": 1.07, "HSE06-D3(BJ)": 1.09, "ωB97M-V": 1.17}], "agreement": {"margin": 0.03, "all methods": {"on_each_member's_sign": {"agree": 2, "disagree": 0}, "on_each_pair's_order": {"agree": 1, "disagree": 0}}, "rev-vdW-DF2 against r²SCAN+rVV10": {"on_each_member's_sign": {"agree": 2, "disagree": 0}, "on_each_pair's_order": {"agree": 1, "disagree": 0}, "mean_difference": -0.04, "mean_absolute_difference_as_percent_of_the_mean_size": 3.7, "mean_absolute_difference_in_changes_between_members_as_percent_of_their_mean_size": 17.5}, "optB88-vdW against r²SCAN+rVV10": {"on_each_member's_sign": {"agree": 2, "disagree": 0}, "on_each_pair's_order": {"agree": 1, "disagree": 0}, "mean_difference": 0.045, "mean_absolute_difference_as_percent_of_the_mean_size": 4.0, "mean_absolute_difference_in_changes_between_members_as_percent_of_their_mean_size": 19.3}, "HSE06-D3(BJ) against r²SCAN+rVV10": {"on_each_member's_sign": {"agree": 2, "disagree": 0}, "on_each_pair's_order": {"agree": 1, "disagree": 0}, "mean_difference": 0.015, "mean_absolute_difference_as_percent_of_the_mean_size": 1.1, "mean_absolute_difference_in_changes_between_members_as_percent_of_their_mean_size": 1.8}, "ωB97M-V against r²SCAN+rVV10": {"on_each_member's_sign": {"agree": 2, "disagree": 0}, "on_each_pair's_order": {"agree": 1, "disagree": 0}, "mean_difference": 0.1, "mean_absolute_difference_as_percent_of_the_mean_size": 7.3, "mean_absolute_difference_in_changes_between_members_as_percent_of_their_mean_size": 3.5}}}, {"quantity": "the fastest reaction's effective free-energy barrier G at 250 °C and 10 Pa, in eV, such that its rate for a site is (kT/h) exp(−G/kT)", "methods_and_checks": ["Each member is the first loss from one small, full layer, of a molecule from its better-held half (or of the nearest pairs, for a disulfide). A molecule's going back as it came is left out of the losses by heat. Which sorts were searched depends on what lies near those molecules, such as a proton of the face's, so a difference between members may be their packings' doing. A lower path, or another reaction altogether, may exist. Plane-wave PAW DFT on slabs in the DFT code. Learned potentials proposed the structures, r²SCAN+rVV10 converged them, and any other method is a single point on those. Energies have no zero-point terms. The fastest of the searched reactions is taken for each member, by transition-state theory at 250 °C and 10 Pa, so its sort can change along the series. No rate can exceed the gas's collisions with a site. A star marks what is bound to the surface, and an amorphous face is one small patch, whose sites may not be typical. A product can fall back until its by-product leaves, or until a further step uses it up, which is assumed to take a second. An H atom that splits off an arriving molecule on a metal is assumed not to return. This method's transition states missed our check against measurements: r²SCAN+rVV10 put 18 of 19, mostly of small molecules on silicon and metals, lower against the gas than experiments do, and was off by 0.38 eV on average (76% of their mean size, or 3.7 decades in a rate at 250 °C), and rev-vdW-DF2 by 0.30 eV (59%). A second check judged r²SCAN+rVV10's mean errors by pass marks that we fixed beforehand. Its measurements are mostly of small molecules, and its desorptions mostly of weakly bound ones, near 200 K. The 55 free-energy barriers to desorption from metals were 22% off, mostly too high, which passes, but is no better than guessing one value for all (rev-vdW-DF2 was 30% off, mostly too low, and misses). Without Au and Ag r²SCAN+rVV10's error is 32%, which would miss. The 31 on bare oxides and graphite were 18% off, which passes (rev-vdW-DF2 was 29% off, and misses). The 20 prefactors of desorption were 1.5 decades off, mostly too high, which only just passes, but is no better than guessing one value for all. The 16 free-energy barriers to a first reaction on metals were 26% off, mostly too low, which misses (rev-vdW-DF2 was 26% off, mostly too low, and misses). The 14 free-energy barriers to a layer's decomposition on metals were 51% off, mostly too high, which misses, and is no better than guessing one value for all (rev-vdW-DF2 was 50% off, and misses). The worst was four times too high, in a perfect layer that left its fragments no free site, and 3 more layers gave no value. The 10 chances that a precursor reacts at a collision were 4.2 decades off, too high in 8, which misses, and is no better than guessing one value for all (rev-vdW-DF2 was 4.0 decades off, too high in 8, and misses). About half of those references are our estimates from the dose that saturates a face, whereas the calculation is for its best site. The 12 chances that H₂ or CH₄ reacts at a collision with a metal were 1.6 decades off, too high in 12, which passes (rev-vdW-DF2 was 1.0 decades off, too high in 10, and passes). The 43 full layers' densities were 27% off, which misses. On metals the outcome was right for 42 of 43 molecules that react on heating, and 18 of 27 that leave whole, which misses. Another 5 of its slowest cases hadn't ended. No rate was checked for a precursor of Mo, Ru or Hf, on a native oxide, or for any precursor on a layer. These are calculated steps on ideal slabs, and no forecast of whether or where a film grows, even where the methods agree. A rule that we built on such steps called 22 of 50 published cases of selective deposition rightly (44%), where always saying “no selectivity” gets 25."], "members": [{"member": "H₂ [hydrogen]", "note": "C₃H₉OSi* + H₂ → C₃H₁₀OSi + H*. In r²SCAN+rVV10 its products lie 0.49 eV above that top, which can matter more to its rate. In r²SCAN+rVV10 that rate is 10^-13.2 s⁻¹.", "r²SCAN+rVV10": 2.73, "rev-vdW-DF2": 2.74, "optB88-vdW": 2.8, "HSE06-D3(BJ)": 2.73, "ωB97M-V": 2.82}, {"member": "H₂O [water]", "note": "C₃H₉OSi* + H₂O → C₃H₁₀OSi + OH*. In r²SCAN+rVV10 its products lie 0.40 eV above that top, which can matter more to its rate. In r²SCAN+rVV10 that rate is 10^0.0 s⁻¹. ", "r²SCAN+rVV10": 1.35, "rev-vdW-DF2": 1.42, "optB88-vdW": 1.4, "HSE06-D3(BJ)": 1.49, "ωB97M-V": 1.43}], "agreement": {"margin": 0.05, "all methods": {"on_each_member's_sign": {"agree": 2, "disagree": 0}, "on_each_pair's_order": {"agree": 1, "disagree": 0}}, "rev-vdW-DF2 against r²SCAN+rVV10": {"on_each_member's_sign": {"agree": 2, "disagree": 0}, "on_each_pair's_order": {"agree": 1, "disagree": 0}, "mean_difference": 0.04, "mean_absolute_difference_as_percent_of_the_mean_size": 2.0, "mean_absolute_difference_in_changes_between_members_as_percent_of_their_mean_size": 4.3}, "optB88-vdW against r²SCAN+rVV10": {"on_each_member's_sign": {"agree": 2, "disagree": 0}, "on_each_pair's_order": {"agree": 1, "disagree": 0}, "mean_difference": 0.06, "mean_absolute_difference_as_percent_of_the_mean_size": 2.9, "mean_absolute_difference_in_changes_between_members_as_percent_of_their_mean_size": 1.4}, "HSE06-D3(BJ) against r²SCAN+rVV10": {"on_each_member's_sign": {"agree": 2, "disagree": 0}, "on_each_pair's_order": {"agree": 1, "disagree": 0}, "mean_difference": 0.07, "mean_absolute_difference_as_percent_of_the_mean_size": 3.4, "mean_absolute_difference_in_changes_between_members_as_percent_of_their_mean_size": 10.1}, "ωB97M-V against r²SCAN+rVV10": {"on_each_member's_sign": {"agree": 2, "disagree": 0}, "on_each_pair's_order": {"agree": 1, "disagree": 0}, "mean_difference": 0.085, "mean_absolute_difference_as_percent_of_the_mean_size": 4.2, "mean_absolute_difference_in_changes_between_members_as_percent_of_their_mean_size": 0.7}}}]}